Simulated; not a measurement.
{"formula": "BaSi0.125Ge0.875O3", "space_group": "P2_12_12_1", "property": "random alloy", "of": {"alloy": "BaSi1-xGexO3", "x": 0.875}, "method": {"name": "r²SCAN on a special quasirandom cell of 120 atoms, at 0 K and without the entropy of mixing; the gap is HSE06's without spin–orbit coupling, self-consistent on one k-point, plus what a dense mesh adds in the end members, and with degenerate band edges averaged", "program": "The DFT code, and icet 4.0 for the arrangement", "known_error": "In our tests on crystals other than halides to which it gave 4 to 6 eV, HSE06 missed 14 measured band gaps by 0.4 eV on average, nearly always too narrow, and 28 edges of absorption by as much, either way."}, "notes": ["In our tests two codes' mixing energies differed by up to 1.3 meV per atom, which here would be 0.06 eV in the interaction parameter.", "The cell holds only 3 Si atoms, so it is a rough stand-in for a random alloy, above all for the bowing.", "The distances are means over each shared site's 4 nearest atoms.", "Coordinates of k are in the reciprocal axes of the conventional cell."], "values": {"band_gap_eV": 5.51, "band_gap_with_spin_orbit_eV": 5.51, "gap_type": "indirect", "valence_top_at": "zone-boundary point k = (0.5, 0, 0.5)", "conduction_bottom_at": "Γ", "least_direct_gap_eV": 5.7, "bowing_at_this_x_eV": 0.86, "end_members_gaps_in_this_structure_eV": {"BaSiO3": 6.38, "BaGeO3": 5.49}, "mixing_energy_meV_per_atom": 1.2, "interaction_parameter_eV_per_shared_site": 0.055, "formation_energy_eV_per_atom": -2.578, "density_g_per_cm3": 4.94, "volume_Å3_per_atom": 16.95, "volume_above_vegards_law_percent": 0.0, "mean_nearest_neighbour_distances_Å": {"Si–O": 1.64, "Ge–O": 1.76}}, "structure": {"cell": {"a": 4.621, "b": 5.719, "c": 12.829}, "sites": [["Ba", "4a", 0.224, 0.1834, 0.1399], [{"Si": 0.125, "Ge": 0.875}, "4a", 0.1739, 0.8066, 0.9243], ["O", "4a", 0.2062, 0.2855, 0.5499], ["O", "4a", 0.2369, 0.0993, 0.9106], ["O", "4a", 0.244, 0.6155, 0.8254]], "relaxed_in": "r²SCAN", "starting_structure": "one between the relaxed BaSiO3 and BaGeO3, both begun in the structure of BaSiO3, which is a calculated one from the Materials Project"}, "ground_state": {"method": "r²SCAN", "program": "dft", "energy_above_hull_meV_per_atom": 16}, "notes_on_the_results": {"notes": ["Among measured and predicted phases the hull is of BaGeO3 (C2/c) and BaSiO3 (C2/c), and lies 15 meV per atom below the end members in this structure, from which the mixing energy is taken.", "The structure is the supercell's average, in BaSiO3's symmetry, and the atoms lie up to 0.18 Å from its sites. A learned potential took the relaxation's first steps, and DFT finished it.", "The formation energy is relative to bcc Ba, diamond Ge, diamond Si and O₂ molecules."]}, "run_times": {"this_property": ["r²SCAN single point, 2 runs (20 atoms): 29 s (32 k-points, spin-polarised) and 34 s (120 k-points) on 4 vCPUs (Intel Xeon 6975P-C).", "r²SCAN relaxation (20 atoms, 32 k-points, 6 steps): 26 s on 4 vCPUs (Intel Xeon 6975P-C).", "r²SCAN single point with band energies, 2 runs (20 atoms, 32 k-points): 12 s (bands at 10 k-points) and 47 s (bands at 73 k-points) on 4 vCPUs.", "The learned potential PET-MAD, first guess at the structure, which DFT may not use (20 atoms): 20 s on 4 vCPUs (AMD EPYC).", "r²SCAN single point, 5 runs (20 atoms): from 20 s to 31 s (both of those: 24 k-points, spin-polarised) on 4 vCPUs (AMD EPYC), summing to 2.0 min.", "r²SCAN relaxation, 2 runs (20 atoms, 24 k-points): 26 s (4 steps) and 29 s (6 steps) on 4 vCPUs (AMD EPYC).", "r²SCAN relaxation (120 atoms, 2×2×2 k-mesh, 6 steps): 1.8 min on 16 vCPUs (AMD EPYC).", "r²SCAN single point with band energies, 2 runs: 20 s (20 atoms, 24 k-points, bands at 72 k-points) and 46 s (120 atoms, 1 k-point, bands at 5 k-points) on 16 vCPUs (AMD EPYC).", "r²SCAN single point with band energies, 4 runs (20 atoms): from 9 s (6 k-points, bands at 4 k-points) to 30 s (24 k-points, bands at 19 k-points) on 4 vCPUs (AMD EPYC), summing to 76 s.", "The learned potential PET-MAD, relaxations of the shaken end members, with the choice of their supercell (120 atoms): 1.8 min on 4 vCPUs (AMD EPYC).", "HSE06 single point with band energies, 4 runs (20 atoms, bands at 4 k-points): from 18 s (18 k-points) to 28 s (6 k-points) on 16 vCPUs (AMD EPYC), summing to 95 s.", "icet and the learned potential PET-MAD, search for a special quasirandom structure, and its relaxation to start DFT from (120 atoms): 67 s on 4 vCPUs (AMD EPYC).", "r²SCAN+SOC single point with band energies (20 atoms, 6 k-points, bands at 4 k-points): 37 s on 4 vCPUs (AMD EPYC).", "r²SCAN+SOC single point with band energies (20 atoms, 6 k-points, bands at 4 k-points): 16 s on 16 vCPUs (AMD EPYC).", "HSE06 single point with unfolded bands (120 atoms, 1 k-point, bands at 4 k-points): 64 min on 16 vCPUs (AMD EPYC).", "Together these used 19 vCPU-hours.", "Its runs, timed or not, include those on its pure end members."]}}